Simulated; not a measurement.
{"material": "Sc₃Si₅ on AlGaN₂(10-10)", "family": "contacts to nitride semiconductors", "design": {"semiconductor": "AlGaN2", "face": "(10-10)", "contact": "Sc3Si5"}, "name": "Sc₃Si₅ on AlGaN₂(10-10)", "semiconductor": "AlGaN2", "semiconductor_face": "(10-10)", "contact": "Sc3Si5", "contact_structure": "AlB₂ type with ordered vacancies", "contact_space_group": "P-62m", "spin": "none, so any magnetic order is left out", "terminating_element": null, "segregated_element": null, "method": "Periodic cells of alternating semiconductor and contact, each with two interfaces and its own orientation of the contact, which takes the strain. The learned potential PET-MAD chose each cell's endings and arrangement. Our DFT code then relaxed all but the semiconductor's middle in r²SCAN (PAW, 480 eV). A barrier joins r²SCAN's Fermi level to the bulk's HSE06 band edges through the electrostatic potential in that middle, with spin–orbit coupling in the valence edge. It is the named face's, and the interface energy is the mean of that face's and the opposite one's. The interface energy is against the bulk semiconductor and the strained contact, whose strain energy is the learned potential's, at the chemical potentials given, which are in the middle of any range that is left free, and against the pure element for any added atoms. That with no reservoir has each cell at the potentials that favour it least, of those that the two crystals allow with the difference between the two mixed elements held as given. A relaxation has settled once its forces are under 0.12 eV/Å and the next step promises under 0.03 eV, or once they are under 0.35 eV/Å and two steps have gained under 0.03 eV.", "check_against_measurements": {"summary": "This method failed its comparison with measurements on such contacts. Against published electron barriers of 13 contacts on GaN and AlN, it was 1.16 eV off (root mean square), though studies of n-type and p-type layers differ by more than that among themselves. Within one study, the difference between two contacts was 1.00 eV off, which is worse than the 0.42 eV of predicting none. AlGaN₂, BN, most compounds and interface energies are unchecked. That comparison came before the search was made to favour stoichiometric faces, and a rerun of most of its cases was still worse than predicting none. The calculated gaps of GaN and AlN are 3.15 and 5.61 eV, against a measured 3.43 (Liu et al., MRS Proceedings) and 6.02 (Physical Review B 82, 075208, 2010). So these values are this method's, and aren't known to be a real contact's.", "properties": {}}, "notes": ["this face is nonpolar, but the ordered crystal's two sides differ, so the barrier is one side's, and is rough, as the potential's slope in the semiconductor's middle is followed in a straight line to the face", "every interface is clean and at 0 K; the search lets the outer 3 to 4 Å of each crystal mix, which for a reactive metal can take up most or all of the contact, as that may be only 11 Å thick", "the search is short and can miss the lowest arrangement, and the barriers have no image lowering or band bending", "the k-mesh is shifted to leave out the zone's centre, so states at a band's very edge aren't sampled; a negative barrier means that the Fermi level lies in the band, and its size is rough", "VASP supplied the band edges' small steps from the k-mesh to the true extrema, and the spin–orbit shift", "the two mixed elements' chemical potentials differ as the energies of formation of AlN and GaN do, or as nearly as the contact allows", "in choosing the cells, any more or less N than a stoichiometric face has was priced at whichever end of the semiconductor's range of chemical potentials favours it least", "AlGaN₂ is an ordered crystal, which stands for the alloy with equal parts"], "caution": "Some of these results are doubtful; see the notes after them.", "electron_barrier_eV": 1.07, "hole_barrier_eV": 3.12, "hse06_band_gap_eV": 4.18, "interface_energy_J_per_m2": -0.07, "interface_energy_with_no_reservoir_J_per_m2": 1.06, "values_are": "means over the cells", "cells_without_a_result": 0, "barrier_standard_error_eV": 0.27, "barrier_standard_error_is": "from the 0.27 eV by which such a contact's cells usually scatter", "chemical_potentials_against_the_elements_eV": {"Al": -2.6, "Ga": -0.65, "N": -0.65, "Sc": -0.86, "Si": -0.51}, "cells": [{"contact_face": "(0001)", "contact_strains_percent": [-0.2, -6.6], "area_angstrom2": 32.1, "formula": "Al17Ga17N37Sc12Si15", "electron_barrier_eV": 1.07, "hole_barrier_eV": 3.12, "interface_energy_J_per_m2": -0.07, "rough_electron_barrier_at_the_opposite_face_eV": 1.5, "k_mesh": [6, 6, 1], "largest_force_eV_per_angstrom": 0.099, "relaxation_settled": true, "thickest_mixed_layer_angstrom": 1.3, "contact_atoms": 27, "contact_atoms_over_3.6_angstrom_from_the_semiconductors": 16, "structure_from_the_learned_potential": {"lattice_angstrom": [[3.145, 5.098, 0.0], [-3.145, 5.098, 0.0], [2.83, 0.927, 38.3]], "species": ["Si", "Si", "Si", "Si", "Si", "Sc", "Sc", "Sc", "N", "N", "Al", "Ga", "N", "Ga", "N", "N", "N", "Al", "Al", "N", "N", "Ga", "Ga", "Al", "N", "Al", "N", "Ga", "N", "Ga", "N", "Al", "N", "Al", "N", "Ga", "N", "Ga", "N", "Al", "N", "Al", "N", "Ga", "N", "Ga", "N", "Al", "N", "Al", "N", "Ga", "N", "Ga", "N", "Al", "N", "Al", "N", "Ga", "N", "Ga", "N", "Al", "Al", "N", "N", "N", "Ga", "N", "Ga", "Al", "N", "Al", "N", "Ga", "N", "N", "Sc", "N", "Sc", "Sc", "Si", "Si", "Si", "Si", "Si", "Sc", "Sc", "Sc", "Si", "Si", "Si", "Si", "Si", "Sc", "Sc", "Sc"], "cartesian_positions_angstrom": [[-1.443, 6.768, -15.247], [-1.439, 3.751, -15.218], [0.407, 5.268, -15.272], [-0.627, 9.018, -15.226], [-0.626, 1.494, -15.155], [0.549, 3.36, -13.422], [0.489, 7.21, -13.369], [-0.025, 0.119, -11.673], [-0.012, 8.229, -11.554], [-0.004, 3.148, -11.396], [0.016, 5.043, -11.197], [-1.527, 7.634, -10.47], [-1.549, 5.68, -10.423], [1.543, 7.673, -10.45], [1.562, 5.71, -10.39], [1.581, 3.203, -8.669], [-1.583, 3.214, -8.652], [-1.583, 5.106, -8.594], [1.586, 5.099, -8.585], [0.0, 5.67, -7.713], [0.002, 0.587, -7.707], [0.001, 2.55, -7.727], [-0.001, 7.634, -7.713], [0.0, 5.103, -5.884], [0.0, 3.21, -5.923], [0.001, 0.01, -5.882], [-0.001, 8.31, -5.918], [-1.573, 2.55, -4.994], [1.573, 5.681, -4.994], [1.573, 2.55, -4.994], [-1.573, 5.681, -4.994], [1.573, 5.109, -3.178], [1.573, 3.217, -3.178], [-1.573, 5.109, -3.178], [-1.573, 3.217, -3.178], [0.0, 2.55, -2.27], [0.0, 0.584, -2.27], [0.0, 7.647, -2.27], [0.0, 5.681, -2.27], [0.0, 0.012, -0.454], [0.0, 8.314, -0.454], [0.0, 5.109, -0.454], [0.0, 3.217, -0.454], [1.573, 2.55, 0.454], [-1.573, 5.681, 0.454], [-1.573, 2.55, 0.454], [1.573, 5.681, 0.454], [-1.573, 5.109, 2.27], [-1.573, 3.217, 2.27], [1.573, 5.109, 2.27], [1.573, 3.217, 2.27], [0.0, 7.647, 3.178], [0.0, 5.681, 3.178], [0.0, 2.55, 3.178], [0.0, 0.584, 3.178], [0.0, 5.109, 4.994], [0.0, 3.217, 4.994], [0.0, 0.012, 4.994], [0.0, 8.314, 4.994], [-1.57, 2.552, 5.887], [1.572, 5.685, 5.915], [1.569, 2.555, 5.89], [-1.571, 5.688, 5.912], [-1.568, 5.103, 7.699], [1.576, 5.108, 7.707], [-1.572, 3.21, 7.722], [1.56, 3.218, 7.73], [0.01, 0.61, 8.621], [-0.009, 7.641, 8.592], [0.001, 5.666, 8.652], [-0.004, 2.566, 8.643], [-3.097, 5.128, 10.377], [0.005, 8.336, 10.379], [-0.025, 5.061, 10.425], [-0.05, 3.184, 10.548], [1.503, 7.618, 11.354], [1.617, 5.566, 11.438], [-1.524, 5.65, 11.5], [-1.499, 7.811, 11.687], [0.367, 7.919, 13.028], [-2.8, 4.967, 13.184], [0.302, 5.786, 13.204], [0.514, 7.909, 14.843], [1.447, 4.079, 15.054], [-1.692, 6.63, 15.097], [2.25, 6.341, 15.131], [-0.898, 4.368, 15.137], [0.108, 2.806, 17.167], [0.288, 6.032, 17.057], [0.282, 9.778, 17.054], [2.362, 6.254, 19.14], [-0.827, 4.473, 19.109], [0.686, 7.899, 18.937], [-1.599, 6.641, 19.071], [1.527, 4.115, 19.038], [0.229, 2.882, 21.106], [0.299, 6.156, 20.985], [0.254, 9.542, 21.055]]}, "structure_relaxed_in_r2scan": {"lattice_angstrom": [[3.145, 5.098, 0.0], [-3.145, 5.098, 0.0], [2.944, 0.851, 38.357]], "species": ["Si", "Si", "Si", "Si", "Si", "Sc", "Sc", "Sc", "N", "N", "Al", "Ga", "N", "Ga", "N", "N", "N", "Al", "Al", "N", "N", "Ga", "Ga", "Al", "N", "Al", "N", "Ga", "N", "Ga", "N", "Al", "N", "Al", "N", "Ga", "N", "Ga", "N", "Al", "N", "Al", "N", "Ga", "N", "Ga", "N", "Al", "N", "Al", "N", "Ga", "N", "Ga", "N", "Al", "N", "Al", "N", "Ga", "N", "Ga", "N", "Al", "Al", "N", "N", "N", "Ga", "N", "Ga", "Al", "N", "Al", "N", "Ga", "N", "N", "Sc", "N", "Sc", "Sc", "Si", "Si", "Si", "Si", "Si", "Sc", "Sc", "Sc", "Si", "Si", "Si", "Si", "Si", "Sc", "Sc", "Sc"], "cartesian_positions_angstrom": [[-1.623, 6.896, -15.31], [-1.617, 3.731, -15.311], [0.134, 5.324, -15.323], [-0.783, 9.15, -15.211], [-0.784, 1.486, -15.196], [0.339, 3.391, -13.446], [0.32, 7.288, -13.395], [-0.02, 0.122, -11.675], [0.025, 8.244, -11.505], [0.024, 3.178, -11.388], [0.027, 5.111, -11.249], [-1.521, 7.652, -10.478], [-1.545, 5.694, -10.413], [1.577, 7.672, -10.465], [1.581, 5.706, -10.374], [1.59, 3.208, -8.647], [-1.57, 3.216, -8.641], [-1.574, 5.11, -8.613], [1.595, 5.103, -8.596], [0.007, 5.676, -7.704], [0.012, 0.59, -7.698], [0.009, 2.55, -7.733], [0.01, 7.636, -7.722], [0.0, 5.104, -5.896], [0.001, 3.21, -5.91], [0.002, 0.009, -5.893], [0.001, 8.308, -5.906], [-1.573, 2.55, -4.994], [1.573, 5.681, -4.994], [1.573, 2.55, -4.994], [-1.573, 5.681, -4.994], [1.573, 5.109, -3.178], [1.573, 3.217, -3.178], [-1.573, 5.109, -3.178], [-1.573, 3.217, -3.178], [0.0, 2.55, -2.27], [0.0, 0.584, -2.27], [0.0, 7.647, -2.27], [0.0, 5.681, -2.27], [0.0, 0.012, -0.454], [0.0, 8.314, -0.454], [0.0, 5.109, -0.454], [0.0, 3.217, -0.454], [1.573, 2.55, 0.454], [-1.573, 5.681, 0.454], [-1.573, 2.55, 0.454], [1.573, 5.681, 0.454], [-1.573, 5.109, 2.27], [-1.573, 3.217, 2.27], [1.573, 5.109, 2.27], [1.573, 3.217, 2.27], [0.0, 7.647, 3.178], [0.0, 5.681, 3.178], [0.0, 2.55, 3.178], [0.0, 0.584, 3.178], [0.0, 5.109, 4.994], [0.0, 3.217, 4.994], [0.0, 0.012, 4.994], [0.0, 8.314, 4.994], [-1.569, 2.552, 5.903], [1.572, 5.687, 5.901], [1.567, 2.555, 5.903], [-1.572, 5.689, 5.898], [-1.573, 5.108, 7.701], [1.57, 5.117, 7.711], [-1.573, 3.214, 7.722], [1.554, 3.225, 7.723], [0.006, 0.616, 8.598], [-0.018, 7.647, 8.612], [-0.007, 5.676, 8.623], [-0.002, 2.572, 8.671], [-3.111, 5.137, 10.374], [-0.004, 8.343, 10.378], [-0.034, 5.084, 10.425], [-0.035, 3.203, 10.541], [1.512, 7.625, 11.341], [1.596, 5.603, 11.356], [-1.549, 5.693, 11.434], [-1.484, 7.816, 11.751], [0.444, 7.925, 13.006], [-2.707, 4.951, 13.18], [0.391, 5.798, 13.214], [0.609, 7.908, 14.847], [1.509, 4.063, 15.033], [-1.631, 6.652, 15.077], [2.329, 6.321, 15.078], [-0.82, 4.39, 15.084], [0.064, 2.803, 17.134], [0.344, 6.02, 17.001], [0.342, 9.787, 16.988], [2.377, 6.24, 19.091], [-0.799, 4.483, 19.079], [0.726, 7.904, 18.923], [-1.579, 6.657, 19.045], [1.544, 4.095, 18.998], [0.184, 2.866, 21.086], [0.335, 6.136, 20.964], [0.26, 9.554, 21.036]]}}], "notes_on_the_results": {"notes": ["in cell 1 one or more of the contact's atoms have at least four N neighbours, as in their nitride, which the mixed layer's thickness can miss; the barrier is that of this reacted interface", "in cell 1 the two interfaces together hold much more N than the semiconductor's formula gives, as the search could add and remove atoms; a real contact with less N to draw on could have another barrier", "a negative interface energy may mean that the two crystals gain by reacting, or may come from where a free chemical potential was put in its range. The barrier is that of the arrangements found, and another search could give a different one", "the search could add or remove atoms at the chemical potentials given, as if from a reservoir, and the interface energy includes what that gained; had the two crystals been their only source, with pure elements left over or the alloy's proportions shifted, the same cells would give 1.06 J/m², or less if those elements reacted in turn"]}, "run_times": ["structure search with the learned potential PET-MAD (98 atoms): 664 s on 16 vCPUs (AMD EPYC).", "r²SCAN relaxation in our DFT code (98 atoms): 277 s on 16 vCPUs (AMD EPYC).", "r²SCAN single point in our DFT code (98 atoms): 197 s on 16 vCPUs (AMD EPYC)."]}